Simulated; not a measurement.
{"material": "amorphous SiO₂/largely crystalline HfO₂ with an oxide layer of 50% Dy and 50% Ga", "family": "dipole layers between amorphous silica and largely crystalline hafnia", "design": {"dopant": "Ga", "codopant": "Dy", "share": 50}, "added_cations_1e14_per_cm2": {"Dy": 3.63, "Ga": 3.63}, "method": "Learned potentials made this structure. NEP89 quenched the two films, and PET-MAD relaxed them, and then, with every mass set to 25 u, melted the middle of the stack at 5000 K, held it at 3200 K for 4.5 ps, cooled it to 1400 K in 9 ps and then to 100 K, and relaxed it. r²SCAN in our DFT code at 500 eV (PAW, Γ point, dipole correction) then relaxed it for up to 12 steps, towards 0.12 eV/Å. Atoms tagged 0 stayed where the potentials put them, and those tagged 2 moved as one body. The undoped stacks' and crystalline oxides' values were calculated beforehand in our DFT code, with the same PAW files. A threshold shift is the vacuum step of a blank, which is the same stack with a layer of HfO₂, less this stack's. The learned potential is poor for open 4f shells, so it melted Y in place of Dy, and only the DFT relaxation tells the two apart. There Dy is trivalent, with its 4f electrons held in the core, so their levels are left out of the gap.", "check_against_measurements": "This method missed its check: for six elements, differences between mean shifts were 0.32 V off, where 0.25 was allowed and predicting no change gives 0.44. That supports a large change's direction, and not its size. The other quantities are unchecked. Measured with Dy alone, in other stacks: about −0.25 V from a 1 nm cap, of which an unknown share reached the interface (Van Elshocht et al., Journal of Vacuum Science and Technology B 27, 209, 2009). No measured shift was compared for Ga.", "limits": "There is no silicon channel, gate metal or fixed charge, and the layer was put at the interface by hand. The potentials have no explicit long-range electrostatics. PET-MAD's energies favour large dipoles more than r²SCAN's do, so it probably exaggerates differences between layers. The slab's free faces can set its gap. The melt's height is fixed by an assumed volume for each oxide, which the added thickness mostly repeats.", "note": "This is one small glass. Its step scatters from glass to glass by 0.6 to 1.2 V, depending on the layer, so only the mean of many is a prediction. A state's shares are as our DFT code divides it among the atoms, and another division would give other shares.", "caution": "Some of these results are doubtful; see the notes after them.", "zero_of_the_shifts": "The blank only adds HfO₂ to HfO₂, which should shift nothing, yet its vacuum step lies 0.26 ± 0.05 V from that of the stack with no layer, for an unknown cause. So the zero of these shifts is unsure by about that much, and those from the blank were mostly more negative than the measured ones. This layer's mean shift is negative from the blank and positive from the stack with no layer, so the calculation doesn't show which way it moves a threshold.", "threshold_shift_of_all_cells_V": {"mean": -0.204, "standard_error": 0.069, "cells": 127, "mean_from_the_stack_with_no_layer": 0.061}, "r2SCAN": {"vacuum_step_hafnia_less_silica_eV": -1.023, "slab_gap_eV": 4.102, "highest_filled_state_shares": {"O": 0.95, "Si": 0.0, "Hf": 0.05, "Dy": 0.0, "Ga": 0.0}, "lowest_empty_state_shares": {"O": 0.54, "Si": 0.01, "Hf": 0.15, "Dy": 0.04, "Ga": 0.26}, "threshold_shift_V": 0.256, "largest_force_left_eV_per_angstrom": 0.087, "dopants": {"Dy": {"effective_coordination_number": 5.07, "oxygen_bond_angstrom": 2.252, "share_of_its_oxygens_on_Si": 0.5, "share_of_its_oxygens_on_Hf": 0.56}, "Ga": {"effective_coordination_number": 3.85, "oxygen_bond_angstrom": 1.862, "share_of_its_oxygens_on_Si": 0.36, "share_of_its_oxygens_on_Hf": 0.71}}, "Si_O_Si_bridges": 38, "oxygens_on_one_Si": 20, "O_O_bonds": 0}, "structure_from_the_learned_potentials": {"cell_angstrom": [10.5, 10.5, 29.0], "elements": "O Si Si O O Si Si O O Si O O O O O O Si Si O O O O O Si O O O O O Si O O Si Si Si O O O O O Si O Si O O Si O Si O O O O O O Si Si Si O Si O Si O O O O O Si Si Si O O O O O Hf O O O O O Hf O Hf O Hf O O O O Hf O O O O O Hf O Hf Hf O Hf O O Hf Hf O O O O Hf O O Hf O O Hf Hf O Hf Hf O Hf Hf O O O Hf O O O O Hf O Hf O O Hf Hf O O O O O O O O Dy O O O Ga O O O Dy Ga Ga Dy O Ga O Dy O O", "tags": "10001001011011011111001100001111101001110010110010011001110010110010011122221221212122121122222112222121121211221221121211111121211221122211111111111111111111111111", "positions_angstrom": [[1.192, 3.348, 11.039], [0.858, 0.258, 6.649], [0.683, 7.931, 6.301], [0.767, 7.976, 7.931], [8.347, 2.233, 13.568], [5.648, 7.048, 6.556], [1.409, 3.101, 6.714], [3.76, 10.082, 18.836], [6.904, 7.275, 5.503], [3.132, 0.717, 11.542], [0.841, 4.896, 13.081], [8.52, 2.298, 8.176], [6.57, 3.629, 12.37], [2.213, 10.187, 12.334], [2.857, 6.079, 8.021], [3.331, 2.006, 12.516], [1.35, 10.197, 16.127], [6.152, 4.619, 13.705], [0.167, 4.62, 15.6], [2.281, 8.45, 9.658], [10.346, 3.455, 6.456], [1.143, 9.414, 5.767], [4.932, 5.395, 13.005], [9.894, 8.908, 11.699], [4.306, 6.373, 5.9], [8.108, 4.556, 6.955], [7.948, 8.412, 7.588], [8.141, 2.042, 5.703], [9.252, 10.036, 12.677], [7.534, 2.496, 9.418], [9.136, 5.231, 11.441], [10.197, 10.217, 15.943], [8.238, 6.602, 15.233], [8.178, 8.204, 5.967], [5.987, 0.335, 10.566], [1.36, 10.481, 8.172], [1.685, 6.778, 5.773], [3.597, 3.584, 9.912], [6.452, 9.54, 9.642], [1.849, 9.382, 14.808], [8.206, 0.493, 6.257], [6.148, 6.028, 7.704], [7.525, 2.278, 12.221], [6.993, 0.261, 7.352], [6.661, 6.336, 11.125], [1.97, 8.86, 13.253], [1.627, 2.932, 8.301], [8.802, 3.104, 6.78], [10.372, 9.492, 10.222], [5.395, 8.51, 7.285], [6.852, 3.969, 9.206], [8.34, 2.47, 10.81], [3.963, 6.572, 10.381], [9.749, 0.4, 6.771], [2.838, 5.842, 6.427], [2.213, 2.818, 9.812], [8.23, 6.387, 10.781], [8.772, 7.835, 11.269], [6.639, 9.308, 8.02], [1.596, 1.596, 6.081], [0.441, 5.736, 14.437], [2.412, 4.269, 6.141], [3.106, 7.807, 13.044], [6.197, 1.591, 9.549], [9.667, 7.594, 5.778], [8.064, 9.692, 5.262], [2.594, 6.819, 9.523], [0.899, 9.18, 9.022], [7.376, 5.182, 8.272], [8.354, 6.11, 9.148], [2.565, 3.482, 14.906], [1.291, 6.093, 10.13], [4.58, 6.436, 21.927], [4.25, 8.185, 23.737], [3.102, 9.936, 23.312], [7.059, 4.686, 23.691], [6.027, 4.56, 20.156], [9.504, 8.189, 23.735], [7.102, 9.939, 21.732], [3.112, 4.799, 19.873], [0.438, 1.186, 22.205], [5.208, 8.874, 16.888], [5.695, 4.685, 22.213], [8.546, 1.271, 19.598], [3.105, 2.936, 23.309], [1.807, 4.691, 23.688], [8.254, 8.738, 18.953], [7.108, 6.43, 21.73], [5.93, 3.542, 14.879], [7.464, 2.932, 19.654], [4.578, 2.936, 21.918], [4.576, 9.939, 21.927], [9.829, 6.44, 21.922], [1.806, 1.186, 23.678], [9.503, 4.691, 23.738], [6.832, 2.421, 16.202], [4.986, 1.321, 16.609], [8.358, 6.436, 23.315], [5.693, 1.188, 22.216], [9.501, 1.182, 23.733], [8.356, 2.937, 23.32], [0.496, 1.62, 13.89], [1.852, 2.94, 21.725], [2.157, 5.09, 16.495], [1.708, 2.936, 13.228], [7.108, 2.937, 21.733], [6.024, 1.014, 19.895], [9.828, 2.94, 21.929], [1.133, 1.156, 19.959], [1.74, 6.381, 19.546], [9.822, 9.936, 21.917], [7.062, 8.186, 23.683], [1.909, 9.759, 19.573], [1.852, 9.933, 21.724], [1.857, 6.436, 21.725], [1.858, 3.066, 19.625], [4.648, 4.589, 18.614], [4.247, 1.191, 23.737], [9.737, 4.506, 17.483], [3.105, 6.435, 23.313], [1.17, 3.713, 17.78], [9.356, 0.638, 14.287], [4.544, 8.0, 18.532], [7.178, 5.739, 14.349], [0.612, 4.686, 20.156], [2.993, 7.979, 19.839], [0.443, 4.69, 22.21], [5.694, 6.294, 18.187], [1.809, 8.188, 23.682], [8.617, 3.041, 16.728], [0.508, 8.21, 19.956], [8.356, 9.936, 23.314], [7.059, 1.19, 23.692], [6.339, 9.416, 15.427], [0.455, 6.319, 17.873], [4.249, 4.682, 23.732], [0.442, 8.19, 22.207], [5.691, 8.187, 22.213], [9.61, 6.648, 14.348], [5.84, 8.189, 20.06], [3.87, 4.008, 16.84], [1.335, 9.349, 17.569], [6.731, 0.858, 11.924], [5.736, 8.974, 13.704], [6.238, 3.09, 18.044], [3.128, 6.322, 17.852], [4.984, 7.586, 12.262], [2.398, 1.244, 10.203], [3.68, 2.524, 18.98], [7.894, 8.165, 15.539], [0.404, 5.047, 11.233], [8.558, 6.117, 16.768], [7.499, 0.602, 15.487], [2.147, 1.054, 16.395], [5.09, 4.72, 10.783], [4.72, 1.096, 18.539], [3.429, 2.32, 16.119], [9.85, 8.276, 17.566], [4.505, 10.448, 11.061], [7.588, 10.225, 19.865], [0.58, 8.252, 12.597], [7.348, 6.544, 19.522], [8.557, 4.552, 19.157], [1.756, 6.432, 15.056]]}, "structure_after_r2SCAN": {"cell_angstrom": [10.5, 10.5, 29.0], "elements": "O Si Si O O Si Si O O Si O O O O O O Si Si O O O O O Si O O O O O Si O O Si Si Si O O O O O Si O Si O O Si O Si O O O O O O Si Si Si O Si O Si O O O O O Si Si Si O O O O O Hf O O O O O Hf O Hf O Hf O O O O Hf O O O O O Hf O Hf Hf O Hf O O Hf Hf O O O O Hf O O Hf O O Hf Hf O Hf Hf O Hf Hf O O O Hf O O O O Hf O Hf O O Hf Hf O O O O O O O O Dy O O O Ga O O O Dy Ga Ga Dy O Ga O Dy O O", "tags": "10001001011011011111001100001111101001110010110010011001110010110010011122221221212122121122222112222121121211221221121211111121211221122211111111111111111111111111", "positions_angstrom": [[1.162, 3.248, 10.954], [0.858, 0.258, 6.649], [0.683, 7.931, 6.301], [0.767, 7.976, 7.931], [8.226, 2.051, 13.618], [5.648, 7.048, 6.556], [1.409, 3.101, 6.714], [3.818, 9.502, 18.628], [6.904, 7.275, 5.503], [3.104, 0.553, 11.466], [0.888, 4.767, 12.968], [8.52, 2.298, 8.176], [6.555, 3.488, 12.28], [2.23, 9.974, 12.238], [2.857, 6.079, 8.021], [3.29, 1.825, 12.449], [1.382, 9.782, 15.976], [6.132, 4.415, 13.637], [0.199, 4.244, 15.381], [2.271, 8.423, 9.666], [10.346, 3.455, 6.456], [1.143, 9.414, 5.767], [4.94, 5.251, 12.953], [9.853, 8.822, 11.632], [4.306, 6.373, 5.9], [8.108, 4.556, 6.955], [7.948, 8.412, 7.588], [8.141, 2.042, 5.703], [9.219, 9.92, 12.632], [7.535, 2.481, 9.424], [9.143, 5.158, 11.403], [10.255, 9.904, 15.793], [8.254, 6.303, 15.195], [8.178, 8.204, 5.967], [5.973, 0.285, 10.532], [1.36, 10.481, 8.172], [1.685, 6.778, 5.773], [3.616, 3.422, 9.906], [6.486, 9.511, 9.63], [1.891, 9.016, 14.649], [8.206, 0.493, 6.257], [6.148, 6.028, 7.704], [7.511, 2.14, 12.205], [6.993, 0.261, 7.352], [6.661, 6.231, 11.072], [1.963, 8.603, 13.074], [1.627, 2.932, 8.301], [8.802, 3.104, 6.78], [10.341, 9.471, 10.193], [5.395, 8.51, 7.285], [6.852, 3.969, 9.206], [8.355, 2.367, 10.811], [3.973, 6.481, 10.325], [9.749, 0.4, 6.771], [2.838, 5.842, 6.427], [2.213, 2.704, 9.783], [8.23, 6.31, 10.749], [8.716, 7.776, 11.207], [6.639, 9.308, 8.02], [1.596, 1.596, 6.081], [0.486, 5.499, 14.375], [2.412, 4.269, 6.141], [3.037, 7.498, 12.814], [6.189, 1.582, 9.56], [9.667, 7.594, 5.778], [8.064, 9.692, 5.262], [2.588, 6.79, 9.517], [0.899, 9.18, 9.022], [7.376, 5.182, 8.272], [8.388, 6.084, 9.12], [2.593, 3.095, 14.772], [1.279, 6.049, 10.086], [4.64, 5.8, 21.67], [4.31, 7.549, 23.481], [3.162, 9.3, 23.056], [7.119, 4.05, 23.435], [6.113, 3.94, 19.912], [9.563, 7.552, 23.479], [7.162, 9.303, 21.476], [3.177, 4.158, 19.659], [0.498, 0.55, 21.949], [5.211, 8.348, 16.736], [5.754, 4.049, 21.957], [8.618, 0.662, 19.368], [3.164, 2.299, 23.053], [1.867, 4.055, 23.432], [8.312, 8.132, 18.77], [7.168, 5.794, 21.474], [5.877, 3.299, 14.759], [7.539, 2.32, 19.411], [4.638, 2.3, 21.662], [4.636, 9.302, 21.671], [9.889, 5.803, 21.666], [1.865, 0.55, 23.422], [9.562, 4.055, 23.482], [6.894, 2.061, 15.913], [5.083, 0.758, 16.292], [8.418, 5.8, 23.059], [5.753, 0.552, 21.96], [9.56, 0.546, 23.477], [8.416, 2.301, 23.064], [0.454, 1.449, 13.732], [1.912, 2.304, 21.469], [2.222, 4.584, 16.308], [1.653, 2.766, 13.097], [7.168, 2.3, 21.477], [6.091, 0.403, 19.611], [9.888, 2.304, 21.673], [1.189, 0.547, 19.713], [1.831, 5.773, 19.34], [9.882, 9.3, 21.66], [7.121, 7.549, 23.427], [1.989, 9.17, 19.346], [1.912, 9.297, 21.468], [1.917, 5.799, 21.469], [1.922, 2.447, 19.356], [4.725, 4.001, 18.412], [4.307, 0.554, 23.481], [9.82, 3.989, 17.283], [3.164, 5.799, 23.057], [1.227, 3.15, 17.517], [9.373, 0.445, 14.276], [4.597, 7.39, 18.33], [7.246, 5.445, 14.256], [0.672, 4.06, 19.89], [3.056, 7.395, 19.652], [0.503, 4.054, 21.954], [5.769, 5.696, 17.946], [1.869, 7.552, 23.426], [8.718, 2.566, 16.426], [0.559, 7.603, 19.67], [8.416, 9.299, 23.058], [7.118, 0.554, 23.436], [6.293, 9.143, 15.364], [0.568, 5.742, 17.667], [4.309, 4.045, 23.476], [0.502, 7.553, 21.951], [5.75, 7.551, 21.957], [9.679, 6.446, 14.386], [5.909, 7.558, 19.828], [3.944, 3.474, 16.646], [1.385, 8.849, 17.35], [6.706, 0.742, 11.905], [5.674, 8.843, 13.623], [6.317, 2.518, 17.792], [3.228, 5.744, 17.7], [5.001, 7.429, 12.201], [2.351, 1.122, 10.157], [3.744, 1.908, 18.693], [7.819, 7.825, 15.494], [0.409, 4.969, 11.16], [8.615, 5.712, 16.693], [7.573, 0.223, 15.395], [2.226, 0.607, 16.266], [5.085, 4.622, 10.722], [4.79, 0.487, 18.245], [3.503, 1.833, 15.903], [9.961, 7.71, 17.462], [4.493, 10.353, 10.967], [7.646, 9.622, 19.629], [0.528, 8.085, 12.464], [7.429, 5.944, 19.257], [8.622, 3.938, 18.924], [1.828, 6.09, 15.028]]}, "notes_on_the_results": {"known_limit": "Where our DFT code holds a lanthanide's 4f shell in the core, it uses pslibrary's PAW files with an added f projector. That projector was set by agreement with VASP, so a repeat in VASP isn't wholly independent. "}, "run_times": ["melt and quench of 2 cells with the learned potential PET-MAD, 64 runs (164 atoms): 2,379 to 7,115 s each on 4 vCPUs (AMD EPYC, Intel Xeon).", "r²SCAN relaxation in our DFT code, 128 runs (164 atoms): 133 to 1,207 s each on 16 vCPUs (AMD EPYC, Intel Xeon).", "HSE06 single point in our DFT code, 4 runs (164 atoms): 446 to 975 s each on 16 vCPUs (AMD EPYC, Intel Xeon)."]}